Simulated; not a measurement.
{"formula": "Hf2PtP2", "space_group": "P6_3/mmc", "property": "plasma frequency and Fermi velocity", "method": {"name": "r²SCAN", "program": "The DFT code and BoltzTraP2 26.3.1", "known_error": "In our tests on 28 metals, its plasma frequencies missed the measured ones by 13% in the median and were mostly too high, most of all in the magnets Fe and FeSn, at 1.7 and 2.6 times the measured."}, "notes": ["BoltzTraP2 interpolated the bands from 1664 irreducible k-points. The sums over the Fermi surface are at 300 K, without spin–orbit coupling. The plasma frequency is Drude's, unscreened. All electrons are taken to have one mean free path λ, which isn't calculated. Correlations that make electrons heavier are left out."], "structure": {"cell": {"a": 3.901, "c": 13.07}, "sites": [["Hf", "4f", "1/3", "2/3", 0.6027], ["Pt", "2b", 0, 0, 0.25], ["P", "2a", 0, 0, 0], ["P", "2c", "1/3", "2/3", 0.25]], "relaxed_in": "r²SCAN", "starting_structure": "a calculated one from the Alexandria database"}, "values": {"plasma_frequency_eV": 2.82, "rms_fermi_velocity_1e5_m_per_s": 4.98, "resistivity_times_mean_free_path_1e-16_ohm_m2": 36.0, "lowest_plasma_frequency_eV": 2.7, "highest_plasma_frequency_eV": 2.87, "resistivity_times_mean_free_path_along_best_axis_1e-16_ohm_m2": 34.2, "resistivity_times_mean_free_path_along_worst_axis_1e-16_ohm_m2": 40.4}, "ground_state": {"method": "r²SCAN", "program": "dft", "energy_above_hull_meV_per_atom": 128, "magnetic_order": "none"}, "notes_on_the_results": {"notes": ["The plasma frequency is 2.87 eV in the ab plane and 2.70 along c, with a root mean square of 2.82. On their own k-mesh, these sums have 0.21 states per eV and atom at the Fermi level.", "The resistivity times λ is 34.2 × 10⁻¹⁶ Ω m² in the ab plane and 40.4 along c, with a harmonic mean of 36.0."]}, "run_times": {"this_property": ["r²SCAN single point with band energies, 2 runs (10 atoms, 300 k-points): 17 s (bands at 57 k-points) and 31 s (bands at 99 k-points) on 4 vCPUs (Intel Xeon).", "r²SCAN single point with band energies, 7 runs (10 atoms, 300 k-points): from 14 s (bands at 320 k-points) to 35 s (bands at 1,664 k-points) on 16 vCPUs, summing to 2.6 min.", "BoltzTraP2, band interpolation and Boltzmann transport, 5 runs (10 atoms, 7 bands): from 5 s (244 irreducible k-points) to 31 s (1,664 irreducible k-points) on 4 vCPUs (AMD EPYC), summing to 61 s.", "Together these used 49 vCPU-minutes."]}}